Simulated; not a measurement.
{"formula": "CsPbBr3", "space_group": "Pnma", "property": "refractive index and optical absorption", "method": {"name": "r²SCAN with spin–orbit coupling, by independent particles, with the shift that would give HSE06's gap without the coupling, and without excitons, local fields or phonons", "program": "dft", "known_error": "In our tests it missed 15 measured gaps of compounds of Tl, Pb or Bi by 0.4 eV on average, mostly too low, and eight refractive indices were 4% too high."}, "notes": ["Each transition is smeared by 0.1 eV, which limits how well an onset is placed.", "If this is a halide perovskite, its gap with the coupling is far too narrow: in our tests by 0.5 eV with germanium, and in static cubic cells by 1.1 to 2.1 with tin and 1.5 with lead.", "The remaining notes are on the crystal's structure and ground state.", "A real form can lie above another if it is made at high pressure or temperature. DFT can also misrank two forms, as r²SCAN puts rutile above anatase, and hcp Co above bcc.", "Without spin–orbit coupling, the gap in r²SCAN+rVV10 of a halide of Tl or Pb is typically about 10% too narrow.", "With spin–orbit coupling a gap in r²SCAN+rVV10 is usually too narrow, so it needn't be nearer the real one than the gap without."], "caution": "Some of these results are doubtful; see the notes after them.", "values": {"refractive_index_at_long_wavelengths": 2.12, "electronic_permittivity": 4.5, "refractive_index_at_589_nm": 2.35, "refractive_index_at_589_nm_by_polarisation": {"along a": 2.32, "along b": 2.45, "along c": 2.27}, "birefringence_at_long_wavelengths": 0.061, "birefringence_at_589_nm": 0.176, "abbe_number": null, "onset_of_direct_absorption_at_1_per_μm_eV": 1.68, "onset_above_band_gap_eV": 0.15, "onset_of_direct_absorption_at_10_per_μm_eV": 2.82, "direct_absorption_at_589_nm_per_μm": 2.6, "efficiency_of_an_ideal_solar_cell_0.5_μm_thick_by_direct_absorption_percent": 26.1}, "structure": {"cell": {"a": 8.435, "b": 11.732, "c": 7.909}, "sites": [["Cs", "4c", 0.0725, 0.25, 0.4746], ["Pb", "4a", 0, 0, 0], ["Br", "4c", 0.4957, 0.25, 0.5696], ["Br", "8d", 0.196, 0.5361, 0.6892]], "relaxed_in": "r²SCAN+rVV10", "starting_structure": "a measured one from the Crystallography Open Database"}, "ground_state": {"method": "r²SCAN+rVV10", "program": "dft", "energy_above_hull_meV_per_atom": 14, "magnetic_order": "none"}, "notes_on_the_results": {"notes": ["Every transition is moved up by 0.27 eV, which without the coupling would make the least direct gap 2.64 eV, as in HSE06. The coupling narrows r²SCAN's least direct gap by 1.11 eV, to 1.26 eV, which the shift makes 1.53 eV. It narrows r²SCAN's band gap by 1.11 eV, and the same change turns the 2.64 eV in HSE06 into 1.53 eV.", "The polarisations' onsets lie close together: their spread, from where one reaches 1 per μm to where all do, is 0.05 eV.", "Up to 9 eV, the mean ε₂, smoothed by 0.1 eV, has peaks of 4.8 at 4.4 eV and 3.8 at 8.3 eV.", "Light of 589 nm lies above the direct gap, so the index there is the real part of a complex one, which we haven't tested and which can change fast with the wavelength. The mean index rises by 0.1395 from 656 to 486 nm, for an Abbe number of 9.7, which doesn't count, since the crystal absorbs at or near those wavelengths.", "Sunlight (AM1.5G) offers 28.0 mA/cm² above the band gap of 1.53 eV, of which a film 500 nm thick on a mirror, with no reflection at its front, absorbs 23.1. With only the radiative loss of a perfect absorber with that gap, a film's efficiency would be 26.1%.", "Without the coupling, by the same functional and shift, absorption would reach 1 per μm at 2.72 eV, which is 0.08 eV above its band gap of 2.64 eV; the spread between polarisations would be 0.17 eV; the index at 589 nm would be 2.18; a film's efficiency would be 8.5%.", "The remaining notes are on the crystal's structure and ground state.", "The crystal lies 14 meV per atom above another structure of this formula, one from the Materials Project in space group Pnma too but with its atoms arranged differently."]}, "run_times": {"this_property": ["r²SCAN single point (20 atoms, 18 k-points): 16 s on 4 vCPUs (AMD EPYC).", "r²SCAN single point (20 atoms, 72 k-points): 10 s on 16 vCPUs (AMD EPYC).", "r²SCAN single point with band energies (20 atoms, 18 k-points, bands at 47 k-points): 17 s on 16 vCPUs (AMD EPYC).", "r²SCAN single point with band energies (20 atoms, 18 k-points, bands at 4 k-points): 18 s on 4 vCPUs (AMD EPYC).", "HSE06 single point with band energies (20 atoms, 18 k-points, bands at 3 k-points): 26 s on 32 vCPUs (Intel Xeon).", "r²SCAN+SOC single point with band energies (20 atoms, 18 k-points, with a search for the band edges over many further k-points): 26 s on 16 vCPUs (AMD EPYC).", "r²SCAN+SOC single point with independent-particle optics (20 atoms, 18 k-points, 486-point k-mesh for the optics, 438 bands): 12 min on 16 vCPUs (AMD EPYC).", "r²SCAN single point with independent-particle optics (20 atoms, 18 k-points, 486-point k-mesh for the optics, 219 bands): 1.8 min on 16 vCPUs (AMD EPYC).", "r²SCAN single point with independent-particle optics (20 atoms, 24 k-points, 12-point k-mesh for the optics, 219 bands, k·p interpolation between the k-points): 2.4 min on 4 vCPUs (AMD EPYC).", "Together these used 4.2 vCPU-hours."]}}